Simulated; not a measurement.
{"formula": "TiIrGe", "space_group": "Ima2", "property": "plasma frequency and Fermi velocity", "method": {"name": "r²SCAN", "program": "The DFT code and BoltzTraP2 26.3.1", "known_error": "In our tests on 28 metals, its plasma frequencies missed the measured ones by 13% in the median and were mostly too high, most of all in the magnets Fe and FeSn, at 1.7 and 2.6 times the measured."}, "notes": ["BoltzTraP2 interpolated the bands from 129 irreducible k-points. The sums over the Fermi surface are at 300 K, without spin–orbit coupling. The plasma frequency is Drude's, unscreened. All electrons are taken to have one mean free path λ, which isn't calculated. Correlations that make electrons heavier are left out.", "These are the figures of the magnetic order that is given, and can change much with that order.", "The remaining notes are on the crystal's structure and ground state.", "r²SCAN can give a metal moments that are too large, or that the real one lacks, and can choose the wrong order."], "caution": "The crystal's structure or ground state is in some doubt; see the notes after the results.", "values": {"plasma_frequency_eV": 1.57, "rms_fermi_velocity_1e5_m_per_s": 1.39, "resistivity_times_mean_free_path_1e-16_ohm_m2": 32.3, "lowest_plasma_frequency_eV": 1.18, "highest_plasma_frequency_eV": 2.09, "resistivity_times_mean_free_path_along_best_axis_1e-16_ohm_m2": 19.5, "resistivity_times_mean_free_path_along_worst_axis_1e-16_ohm_m2": 49.7, "spin_polarisation_of_current_percent": -15}, "structure": {"cell": {"a": 7.398, "b": 11.243, "c": 6.534}, "sites": [["Ti", "4b", 0.25, 0.0004, 0], ["Ti", "4b", 0.25, 0.1958, 0.3731], ["Ti", "4b", 0.25, 0.7263, 0.8429], ["Ir", "4a", 0, 0, 0.3231], ["Ir", "8c", 0.0464, 0.1239, 0.703], ["Ge", "4b", 0.25, 0.5427, 0.0795], ["Ge", "8c", 0.0033, 0.1676, 0.0746]], "relaxed_in": "r²SCAN", "starting_structure": "a calculated one from the Materials Project"}, "ground_state": {"method": "r²SCAN", "program": "dft", "energy_above_hull_meV_per_atom": 7, "magnetic_order": "ferromagnetic", "kind_of_order_is_decided_in_this_method": false}, "notes_on_the_results": {"notes": ["The plasma frequency is 2.09 eV along a, 1.27 along c and 1.18 along b, with a root mean square of 1.57.", "The resistivity times λ is 19.5 × 10⁻¹⁶ Ω m² along a, 46.9 along c and 49.7 along b, with a harmonic mean of 32.3.", "The mean plasma frequency is 1.02 eV for the majority spin and 1.19 eV for the minority spin, which add in squares. In these sums the two spins have 0.48 and 0.26 states per eV and atom, with root-mean-square velocities of 1.12 and 1.79 × 10⁵ m/s. With one relaxation time, the current's spin polarisation is 15%, in favour of the minority spin.", "The remaining notes are on the crystal's structure and ground state.", "The crystal lies 7 meV per atom above another structure of this formula, one from the Materials Project in space group Pnma.", "The magnetic order is undecided, since the lowest states are too close to rank with confidence."]}, "run_times": {"this_property": ["r²SCAN single point with band energies, 3 runs (18 atoms, 384 k-points, spin-polarised): from 88 s (bands at 58 k-points) to 2.5 min (bands at 320 k-points) on 16 vCPUs (AMD EPYC), summing to 5.7 min.", "BoltzTraP2, band interpolation and Boltzmann transport, 2 runs (18 atoms): 5 s (16 bands, 58 irreducible k-points) and 6 s (17 bands, 129 irreducible k-points) on 4 vCPUs (Intel Xeon).", "Together these used 92 vCPU-minutes."]}}